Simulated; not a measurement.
{"material": "amorphous Nb₀.₈Al₀.₂O₂.₃ on GaN", "family": "amorphous insulators on GaN and silicon carbide", "design": {"channel": "GaN", "host": "Nb", "guest": "Al", "share": 0.2, "nitrogen": 0}, "what": "band alignment of amorphous Nb₀.₈Al₀.₂O₂.₃ on GaN(0001)", "method": "The line-up is the mean of 10 stacks in r²SCAN, and the insulator's edges are the median of 6 vibrating cells in dielectric-dependent PBE0. All were quenched with the learned potential PET-MAD. The channel's edges are HSE06's, with spin–orbit coupling. The code is our DFT code, but for the channel's lattice and spin–orbit shift and the permittivity, which are VASP's. The interfaces are abrupt, with no interlayer. A stack has a gap if r²SCAN gives it over 0.3 eV at its one k-point. The others are averaged in, and the barriers are unsound if they are the majority. The optical permittivity is from r²SCAN in VASP.", "check_against_measurements": {"summary": "Barriers for holes were compared with 18 photoemission values from three groups, mostly of simple oxides on GaN. A change of insulator within one group's values was 0.63 eV off, against 1.03 eV for predicting no change, but among the metal oxides alone it was hardly better than predicting no change. Barriers for electrons failed the same check (1.6 eV off, no better than no change), and oxynitrides, the interface's own dipole and the other properties are unchecked.", "properties": {"barrier for holes": {"bar": "missed, with an error in a change of 0.63 eV, where 0.5 was allowed and predicting no change gives 1.03", "least_change_taken_as_resolved": "0.65 eV"}}, "failed": {"barrier for electrons": "an error in a change of 1.63 eV, against a bar of 0.50 and 1.60 for predicting no change"}}, "known_limit": "Against 12 measured cases on GaN and SiC, ten of this method's conduction edges were within about 0.8 eV, as often high as low. MgO's was about 3 eV too low, and that of an oxide of Al and Ti 1.5 eV too high. So a change in the barrier for electrons between insulators was no better than predicting none.", "caveats": ["By our own rule, a cell is partly crystallised if its cations' strongest Bragg peak is over half a perfect crystal's. Glassy ones have 0.15 to 0.4 of it, and some lie between.", "The hybrid's gaps of these glasses can miss those of real films by about 2 eV either way. Silica's is 9.9 eV against a measured 8.9 (Afanas'ev and Stesmans, 2000), and MgO's barriers on GaN are 2.3 eV for holes and 0.1 for electrons, against a measured 1.2 and 2.8 (Supardan and colleagues, 2019)."], "percent_of_stacks_with_a_gap": 100.0, "channel_gap_ev": 3.154, "values": {"electron_barrier_ev": 0.887, "hole_barrier_ev": 1.45, "insulator_gap_ev": 5.492}, "standard_errors_of_sampling": {"electron_barrier_ev": 0.151, "hole_barrier_ev": 0.1, "insulator_gap_ev": 0.128}, "partly_crystallised_but_counted_with_the_rest": {"stacks": "0 of 10", "cells_of_the_glass": "0 of 6"}, "definitions": "The barrier for holes is the channel's valence edge less the insulator's, and that for electrons is the insulator's conduction edge less the channel's. By our own rule, the glass's valence edge passes over one filled level for every 20 anions, which in oxides usually puts it 0.2 to 0.7 eV under the highest, and with nitrogen can put it further. Its conduction edge passes over up to as many empty levels that are spread over fewer than ten atoms.", "run_times": ["r²SCAN and HSE06 on the channel's crystal in our DFT code (4 atoms): 11 s on 16 vCPUs (Intel Xeon).", "melt, quench and vibrations of the glass with PET-MAD, 6 runs (99 atoms): 1,536 to 2,650 s each on 4 vCPUs (AMD EPYC).", "r²SCAN relaxation of the glass in our DFT code, 6 runs (99 atoms): 315 to 1,066 s each on 16 vCPUs (AMD EPYC, Intel Xeon).", "levels of the glass in our DFT code, once with HSE06 and twice with dielectric-dependent PBE0, 6 runs (99 atoms): 378 to 609 s each on 16 vCPUs (AMD EPYC, Intel Xeon).", "melt and quench of the insulator on the channel with PET-MAD, 10 runs (276 atoms): 910 to 1,704 s each on 16 vCPUs (AMD EPYC, Intel Xeon).", "r²SCAN relaxation of the stack in our DFT code, 10 runs (366 atoms): 404 to 1,589 s each on 16 vCPUs (AMD EPYC, Intel Xeon)."]}